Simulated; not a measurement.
{"material": "amorphous Nb₀.₇Al₀.₃O₂.₂ on monolayer WSe₂", "family": "amorphous insulators on monolayer channels", "design": {"channel": "WSe2", "host": "Nb", "guest": "Al", "share": 0.3, "nitrogen": 0}, "what": "one periodic stack of amorphous Nb₀.₇Al₀.₃O₂.₂ and monolayer WSe₂, with two interfaces", "formula": "Al12Nb28W12H8O92Se24", "method": "A stack is periodic, with one perfect trigonal prismatic sheet of 12 formula units between the two faces of a film of the insulator. The film was melted and quenched alone by the learned potential PET-MAD, with every mass set to 25 u, and four hydrogens on each face, which extra anions balance (two H₂O in an oxide). Restraints kept it within 21 Å, the anions apart, and each hydrogen on an anion near its face. That potential, with D3's dispersion, laid the sheet on the film and set the stack's height. Then r²SCAN+rVV10 relaxed its atoms for up to about eight steps at Γ, and r²SCAN at one other k-point lined up the sheet and the film's middle by the potentials at their atoms. The insulator's edges are medians over 6 cells of the glass alone, which PET-MAD quenched and r²SCAN relaxed. They are from PBE0 with 1/ε∞ of exact exchange, in one snapshot of PET-MAD's zero-point and 300 K vibrations. The sheet is cut from the 2H crystal, as r²SCAN+rVV10 relaxes that. Its edges are the free sheet's in HSE06, each moved as spin–orbit coupling moves r²SCAN's. The code is our DFT code, but for the crystal, the spin–orbit shifts and the glass's ε∞, which are VASP's.", "check_against_measurements": {"summary": "This method failed its check, against 20 barriers for holes by photoemission on MoS₂ and WS₂ of one or more layers. A change of insulator was 1.31 eV off (root mean square), where 0.5 was allowed and predicting no change gives 1.28. The values were 1.0 eV off, and the worst, one each of TiO₂ and ZnO, 2.5 eV. Three changes of channel on silica were 0.95 eV off, against 0.57. Six conduction edges by internal photoemission were from 0.4 eV too low to 1.4 eV too high. These figures are from before hydrogen was tethered to the anions in the melt. The channel's gap, which the barrier for electrons subtracts, is unchecked, as are the density, the permittivity and the bonds.", "properties": {}}, "caveats": ["The barriers rest on the dipoles of the film's faces, which the potential and the assumed amount of hydrogen set, and the standard errors leave that out. The potential feels no long-range field, and nothing keeps a film unpolarised. So a stack's barriers are for the film's middle, between faces whose own can differ by 2 eV. An insulator that is grown on a sheet may meet it quite differently, and its screening of the sheet's gap isn't included.", "A stack has a gap if r²SCAN gives it over 0.3 eV at its one k-point. The others are averaged in, and the mean is unsound if they are the majority.", "By our own rule, a cell is partly crystallised if its cations' strongest Bragg peak is over half a perfect crystal's. Glassy ones have 0.15 to 0.4 of it, and some lie between.", "The hybrid's gaps of these glasses can miss those of real films by about 2 eV either way. Silica's is 9.9 eV against a measured 8.9 (Afanas'ev and Stesmans, 2000).", "The quick quench leaves defects in some films, such as molecules of water, or silicon with under four anions."], "this_stack": {"electron_barrier_ev": 0.128, "hole_barrier_ev": 3.906, "r2scan_gap_at_one_k_point_ev": 1.455}, "mean_of_all_stacks": {"electron_barrier_ev": -0.098, "hole_barrier_ev": 4.133, "percent_with_a_gap": 100.0}, "partly_crystallised": false, "strongest_bragg_peak_of_the_cations": 0.232, "closest_pair_across_without_hydrogen": {"atoms": "Se–O", "angstrom": 3.07}, "hydrogens_on_no_anion": 0, "oxygens_with_two_or_more_hydrogens": 1, "quench_ps": 14.1, "structure_from_learned_potential": {"lattice_angstrom": [[11.424, 0.0, 0.0], [-5.712, 9.894, 0.0], [0.0, 0.0, 26.497]], "sites_fractional": [["W", 0.1495, 0.6455, 0.0638], ["Se", 0.8163, 0.3127, 0.0007], ["Se", 0.8159, 0.3119, 0.126], ["W", 0.3153, 0.9781, 0.0639], ["Se", 0.9827, 0.6457, 0.001], ["Se", 0.9811, 0.6438, 0.1257], ["W", 0.1499, 0.1452, 0.0634], ["Se", 0.8158, 0.8114, 0.0008], ["Se", 0.8149, 0.812, 0.1267], ["W", 0.3169, 0.4786, 0.0634], ["Se", 0.9827, 0.1449, 0.0007], ["Se", 0.9825, 0.1455, 0.1252], ["W", 0.4822, 0.8118, 0.0638], ["Se", 0.1501, 0.4792, 0.0007], ["Se", 0.1495, 0.4784, 0.1259], ["W", 0.4831, 0.3126, 0.0634], ["Se", 0.1474, 0.9763, 0.0018], ["Se", 0.1486, 0.9785, 0.1267], ["W", 0.6491, 0.645, 0.0638], ["Se", 0.316, 0.3115, 0.0006], ["Se", 0.3166, 0.3119, 0.126], ["W", 0.815, 0.9777, 0.0635], ["Se", 0.4829, 0.6456, 0.0008], ["Se", 0.4825, 0.6453, 0.1265], ["W", 0.6492, 0.1455, 0.0634], ["Se", 0.3156, 0.8117, 0.0013], ["Se", 0.3156, 0.8122, 0.1266], ["W", 0.8147, 0.4782, 0.0633], ["Se", 0.4817, 0.1448, 0.0008], ["Se", 0.483, 0.1456, 0.1262], ["W", 0.9811, 0.8113, 0.0642], ["Se", 0.6489, 0.4792, 0.0006], ["Se", 0.6492, 0.4784, 0.1267], ["W", 0.9827, 0.3125, 0.0631], ["Se", 0.6488, 0.9782, 0.0008], ["Se", 0.6492, 0.9791, 0.1262], ["O", 0.6835, 0.2753, 0.6359], ["O", 0.4779, 0.3462, 0.6557], ["O", 0.6445, 0.3153, 0.7906], ["O", 0.3032, 0.9108, 0.6533], ["O", 0.5085, 0.3728, 0.383], ["Al", 0.2492, 0.8907, 0.4962], ["O", 0.6852, 0.127, 0.4763], ["O", 0.1877, 0.4922, 0.4461], ["O", 0.2713, 0.9606, 0.8006], ["O", 0.152, 0.5043, 0.6342], ["Nb", 0.6936, 0.108, 0.3978], ["Al", 0.4563, 0.8947, 0.6811], ["Nb", 0.8488, 0.7975, 0.3724], ["Nb", 0.5688, 0.4021, 0.8318], ["Nb", 0.7559, 0.2859, 0.8381], ["O", 0.4084, 0.7239, 0.6743], ["O", 0.8941, 0.7872, 0.6275], ["Nb", 0.5823, 0.2743, 0.3428], ["O", 0.3947, 0.4477, 0.467], ["O", 0.6971, 0.6351, 0.3732], ["O", 0.2268, 0.6775, 0.368], ["O", 0.3348, 0.8942, 0.8869], ["Nb", 0.3619, 0.8638, 0.8192], ["O", 0.9834, 0.7241, 0.4024], ["O", 0.7662, 0.1635, 0.7927], ["O", 0.2971, 0.4967, 0.5468], ["O", 0.2058, 0.8786, 0.5639], ["Al", 0.2413, 0.3106, 0.8276], ["Nb", 0.7353, 0.118, 0.6319], ["O", 0.0848, 0.2406, 0.6094], ["Nb", 0.7132, 0.6586, 0.6215], ["Nb", 0.2574, 0.9697, 0.7282], ["O", 0.4688, 0.7242, 0.4989], ["O", 0.2036, 0.2234, 0.5151], ["O", 0.1368, 0.4053, 0.3489], ["O", 0.3506, 0.149, 0.7167], ["O", 0.8892, 0.0127, 0.2356], ["O", 0.8827, 0.887, 0.4376], ["O", 0.7778, 0.9102, 0.3497], ["Nb", 0.6863, 0.9775, 0.7717], ["Nb", 0.1098, 0.5104, 0.8015], ["O", 0.3307, 0.928, 0.4277], ["Nb", 0.5216, 0.526, 0.4109], ["Al", 0.3812, 0.3254, 0.714], ["O", 0.5153, 0.4475, 0.756], ["O", 0.3505, 0.7699, 0.5816], ["O", 0.9399, 0.4092, 0.8405], ["O", 0.0842, 0.7629, 0.2297], ["O", 0.1338, 0.306, 0.2367], ["Nb", 0.3412, 0.6286, 0.6148], ["Nb", 0.6557, 0.6439, 0.7579], ["O", 0.898, 0.2936, 0.6605], ["O", 0.6161, 0.7776, 0.7722], ["Nb", 0.8467, 0.8384, 0.5066], ["O", 0.9052, 0.4293, 0.5688], ["O", 0.7025, 0.1586, 0.8921], ["O", 0.7757, 0.1558, 0.5684], ["Nb", 0.0989, 0.8203, 0.6261], ["O", 0.4261, 0.1793, 0.303], ["O", 0.9071, 0.7152, 0.5064], ["Nb", 0.4992, 0.5657, 0.526], ["O", 0.7001, 0.7128, 0.553], ["O", 0.0336, 0.1615, 0.6995], ["O", 0.9335, 0.811, 0.3111], ["O", 0.4229, 0.13, 0.5889], ["Al", 0.0411, 0.2433, 0.3805], ["Nb", 0.1858, 0.7987, 0.3942], ["O", 0.6491, 0.2898, 0.5292], ["O", 0.9901, 0.2963, 0.5075], ["Nb", 0.1739, 0.3681, 0.4961], ["Al", 0.2679, 0.0738, 0.3257], ["O", 0.4079, 0.1908, 0.4726], ["O", 0.6101, 0.2209, 0.4148], ["O", 0.2849, 0.6797, 0.8126], ["O", 0.2957, 0.4048, 0.6799], ["Al", 0.0811, 0.8538, 0.2795], ["Nb", 0.8348, 0.3245, 0.5135], ["O", 0.1557, 0.0362, 0.27], ["O", 0.2027, 0.893, 0.3289], ["O", 0.0907, 0.9704, 0.7532], ["O", 0.9624, 0.9766, 0.5515], ["O", 0.6444, 0.6573, 0.6854], ["O", 0.8851, 0.4639, 0.4665], ["O", 0.093, 0.4269, 0.7399], ["O", 0.5412, 0.9897, 0.623], ["O", 0.2442, 0.2732, 0.7627], ["O", 0.653, 0.5868, 0.831], ["O", 0.7256, 0.9248, 0.5088], ["O", 0.587, 0.9191, 0.4167], ["O", 0.5044, 0.6208, 0.6011], ["Nb", 0.5424, 0.3059, 0.5999], ["O", 0.2269, 0.1086, 0.3835], ["Nb", 0.1183, 0.3523, 0.6745], ["O", 0.0497, 0.6364, 0.7877], ["O", 0.6398, 0.1304, 0.3349], ["O", 0.1955, 0.4315, 0.8385], ["O", 0.0921, 0.7931, 0.701], ["Al", 0.5475, 0.1703, 0.4821], ["Nb", 0.0452, 0.1229, 0.2613], ["O", 0.6327, 0.6338, 0.4678], ["Nb", 0.2346, 0.1425, 0.4557], ["Al", 0.253, 0.5471, 0.3871], ["O", 0.5167, 0.4244, 0.5526], ["O", 0.665, 0.3686, 0.8815], ["Nb", 0.0518, 0.0998, 0.7669], ["Al", 0.9654, 0.6662, 0.7402], ["O", 0.8596, 0.9972, 0.7757], ["Nb", 0.5667, 0.9042, 0.4875], ["O", 0.7338, 0.5079, 0.6163], ["O", 0.1445, 0.7257, 0.4692], ["O", 0.5508, 0.9369, 0.822], ["O", 0.0194, 0.1433, 0.3276], ["O", 0.1508, 0.9669, 0.4777], ["Al", 0.9665, 0.6407, 0.464], ["Nb", 0.9998, 0.0578, 0.6175], ["Al", 0.3865, 0.9548, 0.5876], ["O", 0.8785, 0.2037, 0.3974], ["O", 0.1198, 0.005, 0.6419], ["O", 0.3894, 0.3264, 0.8547], ["O", 0.6345, 0.9944, 0.707], ["Nb", 0.8681, 0.4422, 0.6411], ["O", 0.7111, 0.4037, 0.3097], ["O", 0.4163, 0.5789, 0.3758], ["O", 0.1372, 0.2453, 0.4308], ["O", 0.8849, 0.5173, 0.7035], ["O", 0.8211, 0.0086, 0.6384], ["O", 0.0946, 0.1499, 0.8355], ["O", 0.8366, 0.7004, 0.7559], ["O", 0.0112, 0.6389, 0.6196], ["O", 0.3881, 0.9042, 0.7404], ["O", 0.2582, 0.0769, 0.9004], ["O", 0.4393, 0.9777, 0.5156], ["H", 0.1454, 0.4034, 0.3127], ["H", 0.0117, 0.672, 0.2255], ["H", 0.7784, 0.9288, 0.314], ["H", 0.1281, 0.3537, 0.2075], ["H", 0.3042, 0.9596, 0.895], ["H", 0.3231, 0.1658, 0.8873], ["H", 0.6408, 0.1558, 0.9175], ["H", 0.1779, 0.0555, 0.8809]]}, "structure_after_r2scan": {"lattice_angstrom": [[11.424, 0.0, 0.0], [-5.712, 9.894, 0.0], [0.0, 0.0, 26.497]], "sites_fractional": [["W", 0.1217, 0.62, 0.0631], ["Se", 0.7883, 0.2871, 0.9998], ["Se", 0.7878, 0.2858, 0.126], ["W", 0.2877, 0.9522, 0.0627], ["Se", 0.9543, 0.6194, 0.0001], ["Se", 0.9532, 0.6182, 0.1255], ["W", 0.1218, 0.1194, 0.0623], ["Se", 0.7878, 0.7858, 0.9999], ["Se", 0.7874, 0.7862, 0.1263], ["W", 0.2883, 0.4525, 0.0628], ["Se", 0.9544, 0.1194, 0.9995], ["Se", 0.9554, 0.1195, 0.1253], ["W", 0.4542, 0.786, 0.0628], ["Se", 0.1215, 0.4532, 0.9998], ["Se", 0.1214, 0.4526, 0.1256], ["W", 0.4547, 0.2863, 0.0627], ["Se", 0.1196, 0.9506, 0.0001], ["Se", 0.1215, 0.9534, 0.1259], ["W", 0.6213, 0.6196, 0.063], ["Se", 0.2882, 0.2865, 0.9995], ["Se", 0.2881, 0.2855, 0.1257], ["W", 0.7878, 0.9524, 0.0628], ["Se", 0.4547, 0.6194, 0.9997], ["Se", 0.4545, 0.6196, 0.1259], ["W", 0.6219, 0.1197, 0.0628], ["Se", 0.2873, 0.7854, 0.9997], ["Se", 0.2885, 0.7866, 0.1261], ["W", 0.7869, 0.452, 0.0629], ["Se", 0.4553, 0.1195, 0.9999], ["Se", 0.4547, 0.1194, 0.1257], ["W", 0.9538, 0.786, 0.0633], ["Se", 0.6211, 0.4533, 0.9997], ["Se", 0.6206, 0.4524, 0.126], ["W", 0.9544, 0.2862, 0.0626], ["Se", 0.6211, 0.9525, 0.9997], ["Se", 0.6213, 0.9527, 0.1258], ["O", 0.6947, 0.2818, 0.6366], ["O", 0.4908, 0.357, 0.6565], ["O", 0.6486, 0.3175, 0.7914], ["O", 0.313, 0.9222, 0.6542], ["O", 0.5051, 0.3748, 0.3863], ["Al", 0.2552, 0.8978, 0.4962], ["O", 0.6924, 0.1342, 0.477], ["O", 0.1956, 0.4992, 0.4474], ["O", 0.2753, 0.9632, 0.8003], ["O", 0.152, 0.5102, 0.6359], ["Nb", 0.6991, 0.1179, 0.3981], ["Al", 0.4664, 0.9037, 0.681], ["Nb", 0.8509, 0.7986, 0.3701], ["Nb", 0.58, 0.4113, 0.8318], ["Nb", 0.7632, 0.2913, 0.8396], ["O", 0.4101, 0.7302, 0.6757], ["O", 0.8993, 0.7886, 0.6271], ["Nb", 0.5824, 0.2809, 0.3449], ["O", 0.4017, 0.4563, 0.4698], ["O", 0.7009, 0.6341, 0.3747], ["O", 0.2303, 0.6824, 0.3686], ["O", 0.3655, 0.9218, 0.8857], ["Nb", 0.3757, 0.8758, 0.8187], ["O", 0.9906, 0.7277, 0.4022], ["O", 0.7718, 0.177, 0.787], ["O", 0.3035, 0.5047, 0.5488], ["O", 0.2148, 0.8908, 0.5645], ["Al", 0.2535, 0.3218, 0.8278], ["Nb", 0.7429, 0.1254, 0.6325], ["O", 0.0956, 0.2519, 0.6091], ["Nb", 0.7196, 0.6607, 0.621], ["Nb", 0.2672, 0.9803, 0.7281], ["O", 0.4751, 0.7335, 0.5003], ["O", 0.2111, 0.2301, 0.5161], ["O", 0.1416, 0.4083, 0.3498], ["O", 0.3587, 0.16, 0.7175], ["O", 0.8767, 0.0021, 0.2439], ["O", 0.8866, 0.8889, 0.4355], ["O", 0.7726, 0.9004, 0.3452], ["Nb", 0.6992, 0.9924, 0.7705], ["Nb", 0.1181, 0.519, 0.8033], ["O", 0.3357, 0.933, 0.4289], ["Nb", 0.5264, 0.5329, 0.4122], ["Al", 0.3922, 0.3381, 0.714], ["O", 0.5253, 0.4566, 0.7567], ["O", 0.3514, 0.7753, 0.5828], ["O", 0.9475, 0.4124, 0.8409], ["O", 0.1011, 0.7661, 0.231], ["O", 0.1124, 0.3018, 0.2409], ["Nb", 0.3433, 0.6349, 0.6162], ["Nb", 0.6674, 0.6539, 0.758], ["O", 0.907, 0.2982, 0.6609], ["O", 0.6278, 0.7878, 0.7693], ["Nb", 0.8514, 0.8429, 0.5048], ["O", 0.9169, 0.4341, 0.5688], ["O", 0.7202, 0.1587, 0.8894], ["O", 0.7822, 0.1613, 0.5687], ["Nb", 0.1065, 0.8291, 0.6265], ["O", 0.4294, 0.1891, 0.3032], ["O", 0.909, 0.718, 0.5057], ["Nb", 0.5075, 0.5775, 0.5277], ["O", 0.7068, 0.7233, 0.5536], ["O", 0.0431, 0.1714, 0.6996], ["O", 0.9382, 0.8088, 0.3103], ["O", 0.4331, 0.1406, 0.5896], ["Al", 0.0468, 0.2474, 0.3817], ["Nb", 0.1914, 0.8063, 0.3936], ["O", 0.6587, 0.2981, 0.5305], ["O", 0.9967, 0.2998, 0.5071], ["Nb", 0.1832, 0.3755, 0.4974], ["Al", 0.2696, 0.0806, 0.3245], ["O", 0.4145, 0.1967, 0.4746], ["O", 0.6148, 0.2279, 0.4163], ["O", 0.293, 0.6911, 0.8147], ["O", 0.306, 0.4174, 0.6789], ["Al", 0.0873, 0.8572, 0.278], ["Nb", 0.844, 0.3297, 0.5134], ["O", 0.1552, 0.0395, 0.2699], ["O", 0.2081, 0.9005, 0.3288], ["O", 0.1015, 0.9826, 0.7521], ["O", 0.9681, 0.9821, 0.55], ["O", 0.6518, 0.6561, 0.6848], ["O", 0.8915, 0.4687, 0.4665], ["O", 0.1018, 0.4353, 0.7414], ["O", 0.5482, 0.9959, 0.6222], ["O", 0.2537, 0.2862, 0.7623], ["O", 0.6673, 0.5967, 0.8302], ["O", 0.733, 0.9317, 0.5068], ["O", 0.5918, 0.9286, 0.4166], ["O", 0.511, 0.6351, 0.6017], ["Nb", 0.5559, 0.316, 0.6007], ["O", 0.2363, 0.1142, 0.3841], ["Nb", 0.1261, 0.3601, 0.6767], ["O", 0.057, 0.6436, 0.7885], ["O", 0.6456, 0.1414, 0.3356], ["O", 0.2074, 0.4427, 0.8388], ["O", 0.1029, 0.8018, 0.7012], ["Al", 0.5549, 0.1781, 0.4841], ["Nb", 0.0365, 0.1191, 0.2643], ["O", 0.6393, 0.6443, 0.469], ["Nb", 0.2424, 0.1494, 0.4558], ["Al", 0.2558, 0.5515, 0.3874], ["O", 0.5331, 0.4414, 0.5556], ["O", 0.6788, 0.3781, 0.881], ["Nb", 0.0618, 0.1109, 0.7675], ["Al", 0.9758, 0.6748, 0.7403], ["O", 0.8701, 0.0084, 0.7773], ["Nb", 0.5731, 0.9126, 0.4874], ["O", 0.7479, 0.5131, 0.6157], ["O", 0.1496, 0.7329, 0.4699], ["O", 0.5655, 0.9446, 0.8213], ["O", 0.0233, 0.1383, 0.3321], ["O", 0.1556, 0.9739, 0.4781], ["Al", 0.9725, 0.6458, 0.4635], ["Nb", 0.0089, 0.0691, 0.6148], ["Al", 0.394, 0.9645, 0.588], ["O", 0.8845, 0.2111, 0.3983], ["O", 0.1223, 0.0104, 0.6417], ["O", 0.4007, 0.3347, 0.8544], ["O", 0.6456, 0.0013, 0.7046], ["Nb", 0.8828, 0.4512, 0.6409], ["O", 0.7141, 0.4163, 0.3158], ["O", 0.4207, 0.5855, 0.3777], ["O", 0.1461, 0.2532, 0.4317], ["O", 0.8986, 0.5266, 0.7032], ["O", 0.8334, 0.018, 0.6379], ["O", 0.1071, 0.1609, 0.8353], ["O", 0.849, 0.7123, 0.7546], ["O", 0.021, 0.6485, 0.6187], ["O", 0.4044, 0.9209, 0.7409], ["O", 0.2705, 0.0846, 0.9022], ["O", 0.4473, 0.9867, 0.5164], ["H", 0.142, 0.4073, 0.3132], ["H", 0.0269, 0.691, 0.2145], ["H", 0.7795, 0.9223, 0.3094], ["H", 0.095, 0.3437, 0.2122], ["H", 0.3294, 0.9825, 0.8955], ["H", 0.3314, 0.1761, 0.8901], ["H", 0.6338, 0.0836, 0.8998], ["H", 0.1899, 0.0555, 0.8822]]}, "definitions": "The barrier for holes is the channel's valence edge less the insulator's, and that for electrons is the insulator's conduction edge less the channel's. By our own rule, the glass's valence edge passes over one filled level for every 20 anions, which in oxides usually puts it 0.2 to 0.7 eV under the highest, and with nitrogen can put it further. Its conduction edge passes over up to as many empty levels that are spread over fewer than ten atoms.", "run_times": ["r²SCAN and HSE06 on the channel in our DFT code, 2 runs (3 to 12 atoms): 24 to 45 s each on 16 vCPUs (AMD EPYC, Intel Xeon).", "melt, quench and vibrations of the glass with PET-MAD, 6 runs (96 atoms): 1,932 to 2,363 s each on 4 vCPUs (AMD EPYC).", "r²SCAN relaxation of the glass in our DFT code, 6 runs (96 atoms): 235 to 810 s each on 16 vCPUs (AMD EPYC, Intel Xeon).", "levels of the glass in our DFT code, once with HSE06 and twice with dielectric-dependent PBE0, 6 runs (96 atoms): 204 to 432 s each on 16 vCPUs (AMD EPYC, Intel Xeon).", "melt and quench of the film with PET-MAD, 16 runs (140 atoms): 1,590 to 2,674 s each on 4 vCPUs (AMD EPYC).", "relaxation of the sheet on the film with PET-MAD and D3, 16 runs (176 atoms): 447 to 1,049 s each on 4 vCPUs (AMD EPYC).", "r²SCAN+rVV10 relaxation of the stack in our DFT code, 16 runs (176 atoms): 77 to 198 s each on 16 vCPUs (AMD EPYC, Intel Xeon)."]}